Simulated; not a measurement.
{"formula": "Sc3FeAl3Sn2", "space_group": "P-62m", "property": "Mössbauer parameters", "of": {"nucleus": "119Sn"}, "method": {"name": "r²SCAN", "program": "dft", "known_error": "In our tests its isomer shifts missed 27 measured ones by 0.12 mm/s on average, and its splittings were typically a quarter off, and too large for tin(II)."}, "notes": ["The parameters are for atoms at rest. Velocities are for the γ ray of 23.87 keV. The splitting has the sign of eQVzz, for the excited level's tabulated quadrupole moment Q of −132 mb (Stone, IAEA, INDC(NDS)-0833, 2021).", "The hyperfine field rests on the calculated magnetic order, leaves out its orbital and dipolar parts, and isn't given as a value. At Sb in Pd₂MnSb it was 15% too large (Phys. Rev. C 13, OSTI 7362589).", "The isomer shift is against CaSnO₃ or SnO₂, from the density at the nucleus by a straight line that is fitted to the measured shifts of 27 sites. How well it ranks similar crystals hasn't been tested.", "Spin–orbit coupling is left out, which can move the gradients at and beside Sn. In our tests it moved some heavy elements' by next to nothing, and Bi's in Bi₂Se₃ by over half.", "The gradients are those of the magnetic state, whose order, uneven filling of the orbitals or slight distortion can give a site a gradient or an asymmetry that the structure's symmetry forbids.", "The remaining notes are on the crystal's structure and ground state.", "r²SCAN puts the magnetic metals Cr, Fe and Co too low in energy beside many of their compounds, so one that has been made can seem unstable, most of all where that element is among its competing phases.", "r²SCAN can give a metal moments that are too large, or that the real one lacks, and can choose the wrong order."], "values": {"sites": {"Sn": {"isomer_shift_mm_per_s": 1.74, "quadrupole_splitting_mm_per_s": 0.68, "Vzz_1e21_V_per_m2": -8.15, "asymmetry": 0.0, "Vzz_axis": "along c", "contact_hyperfine_field_T": null}}}, "structure": {"cell": {"a": 6.991, "c": 4.092}, "sites": [["Sc", "3f", 0.3812, 0, 0], ["Fe", "1a", 0, 0, 0], ["Al", "3g", 0.7799, 0, 0.5], ["Sn", "2d", "1/3", "2/3", 0.5]], "relaxed_in": "r²SCAN", "starting_structure": "a calculated one from the Alexandria database"}, "ground_state": {"method": "r²SCAN", "program": "dft", "energy_above_hull_meV_per_atom": 48, "magnetic_order": "antiferromagnetic"}, "notes_on_the_results": {"notes": ["At Sn the calculation gives a contact hyperfine field of zero.", "By Löwdin's projections, Sn's valence shell holds 1.29 s and 3.29 p electrons, of which the p orbital along the axis of Vzz holds 1.21 electrons, and the two across it 1.04 each on average. These counts move charge from anions to cations, so they compare only between sites with like neighbours, and to about 0.03 electron. In our tests an imbalance of under 0.2 electron followed the gradient poorly. In a few test crystals an s electron was worth about +3.6 mm/s of shift, and a p electron −0.4."]}, "run_times": {"this_property": ["r²SCAN single point with electric field gradients, 2 runs (18 atoms, spin-polarised): 73 s (256 k-points) and 1.8 min (576 k-points) on 16 vCPUs (AMD EPYC).", "r²SCAN single point (18 atoms, 256 k-points, spin-polarised): 83 s on 16 vCPUs (AMD EPYC).", "Together these used 70 vCPU-minutes."]}}